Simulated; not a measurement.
{"formula": "Sc4Rh2PtIn", "space_group": "R-3m", "property": "optical response and colour of a metal", "method": {"name": "r²SCAN", "program": "dft", "known_error": "In our tests on 21 metals, its reflectance near 633 nm missed the measured one by 4 percentage points in the median, but by 19 to 28 in copper, TiN and AuAl₂, and in an earlier test by 38 in VN."}, "notes": ["The spectrum is that of independent particles, without local fields or spin–orbit coupling. The free electrons' damping isn't calculated, but taken as 0.1 eV. The transitions between bands are smeared by 0.1 eV, and their lifetimes, which would smooth peaks and dips, are left out.", "A reflectance is a flat surface's at normal incidence, and the colour is that of its mirror reflection in daylight. They and ε are means over polarisations. The film is free-standing and has that mean ε, and the sunlight is AM1.5G. The sphere is far smaller than the wavelength, and a value for a range is a mean over photon energy. The dip is the lowest clear local minimum from 390 to 750 nm, and its place is only rough.", "The lowest plasmon is taken as the first energy at which ε₁ rises through zero with an ε₂ under 2, or under 5 if that zero is sharp. The strongest peak of energy loss can lie far higher. Over 8 eV ε₁ often grazes zero, so the plasmon can be many eV wide, and another zero could have counted. Its energy hasn't been tested against measurement."], "structure": {"cell": {"a": 4.678, "c": 23.105}, "sites": [["Sc", "6c", 0, 0, 0.1187], ["Sc", "6c", 0, 0, 0.3704], ["Rh", "6c", 0, 0, 0.2493], ["Pt", "3a", 0, 0, 0], ["In", "3b", 0, 0, 0.5]], "relaxed_in": "r²SCAN", "starting_structure": "a calculated one from the Alexandria database"}, "values": {"unscreened_plasma_energy_of_free_electrons_eV": 4.76, "polarisation_of_plasmon_and_onset": "none, as they are those of the mean ε", "lowest_plasmon_eV": 12.52, "interband_onset_eV": null, "reflectance_percent": {"450 nm": 33, "550 nm": 33, "633 nm": 45, "650 nm": 49}, "permittivity_at_633_nm": {"ε1": -2.3, "ε2": 6.8}, "dip_in_reflectance": {"wavelength_nm": 480, "reflectance_percent": 30}, "interband_ε2": {"0.5 eV": 88, "0.75 eV": 45, "1 eV": 22, "1.25 eV": 13, "1.5 eV": 8.8, "2 eV": 6.5, "3 eV": 9.9, "5 eV": 11}, "plasmonic_quality_−ε1/ε2_at_633_nm": 0.34, "colour_CIELAB": {"L*": 65, "a*": 9, "b*": 2, "C*": 10}, "sunlight_absorbed_by_an_opaque_piece_percent": 41, "daylight_through_a_10_nm_film_percent": 51, "width_of_hyperbolic_range_eV": 0.0, "absorption_of_a_small_sphere_in_water_um2_per_um3": {"400 to 700 nm": 22, "700 to 1350 nm": 7.4}, "mean_interband_ε2_from_800_to_2500_nm": 30}, "ground_state": {"method": "r²SCAN", "program": "dft", "energy_above_hull_meV_per_atom": 93, "magnetic_order": "none"}, "notes_on_the_results": {"notes": ["The free electrons' plasma energy is 4.76 eV (4.8 across c and 4.7 along c). The mean ε₁ first rises through zero at 2.13 eV, but with an ε₂ of 6.9 that is too damped to count as a plasmon. The lowest zero that is sharp, or has little loss, is the plasmon at 12.52 eV.", "Up to 8 eV, the mean ε₂ of the transitions between bands has a local peak of 15 at 4.1 eV. It is already over 1 at 0.3 eV, the lowest energy that is looked at, so no onset is given. A clear window, in which it stays under 1 just above the plasmon, is looked for only where the plasmon lies under 5 eV.", "At 633 nm, depending on the polarisation, it reflects 44% across c and 47% along c, a contrast of 3 points.", "Between 0.5 and 5 eV, a small sphere of it in water absorbs with its most prominent peak at 1.93 eV, where its cross-section for each volume is 30 μm² per μm³ and ε is −2.7 + 6.2i for the polarisation that absorbs most. By 5 eV that cross-section has risen further, to 47. The sphere's plasmon needs ε₁ near −3.5 and a small ε₂.", "From 4.33 eV to 4.49 eV, ε₁ is negative for one polarisation and positive for another, and that is the widest of several such stretches. But to count as hyperbolic it has to be larger in size than ε₂ in both, and no such range is 0.05 eV wide. Within that stretch it comes nearest at 4.39 eV, where ε is 0.72 + 14i across c and −0.69 + 13i along c."]}, "run_times": {"this_property": ["r²SCAN single point with independent-particle optics (8 atoms, 500 k-points, 135 bands, k·p interpolation between the k-points): 2.5 min on 4 vCPUs (Intel Xeon)."]}}